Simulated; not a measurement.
{"formula": "Au5Sn6", "space_group": "C2/m", "property": "electric field gradients and quadrupole couplings", "method": {"name": "r²SCAN", "program": "dft", "known_error": "These runs use's own PAW data, which differ from the ground state's."}, "notes": ["The gradients are for atoms at rest. Vzz is the tensor's principal value of largest size. A coupling is the size of eQVzz/h, for the isotope's tabulated quadrupole moment Q (Stone, IAEA, INDC(NDS)-0833, 2021). A site's number counts its element's sites in the structure's order.", "Spin–orbit coupling is left out, which can move the gradients at and beside Au and Sn. In our tests it moved some heavy elements' by next to nothing, and Bi's in Bi₂Se₃ by over half."], "caution": "Some of these results are doubtful; see the notes after them.", "values": {"sites": {"Au1": {"Vzz_1e21_V_per_m2": 17.6, "asymmetry": 0.57, "Vzz_axis": "at 59° to its shortest bond (to Sn)", "isotope": "197Au", "quadrupole_coupling_size_MHz": 233, "highest_NQR_line_MHz": 123}, "Au2": {"Vzz_1e21_V_per_m2": 7.86, "asymmetry": 0.93, "Vzz_axis": "at 78° to its shortest bond (to Sn)", "isotope": "197Au", "quadrupole_coupling_size_MHz": 104, "highest_NQR_line_MHz": 59.0}, "Au3": {"Vzz_1e21_V_per_m2": -9.9, "asymmetry": 0.85, "Vzz_axis": "at 54° to its shortest bond (to Sn)", "isotope": "197Au", "quadrupole_coupling_size_MHz": 131, "highest_NQR_line_MHz": 73.0}, "Sn1": {"Vzz_1e21_V_per_m2": -7.55, "asymmetry": 0.84}, "Sn2": {"Vzz_1e21_V_per_m2": -9.91, "asymmetry": 0.39}}}, "structure": {"cell": {"a": 6.665, "b": 11.567, "c": 7.487, "beta": 107.37}, "sites": [["Au", "2a", 0, 0, 0], ["Au", "4g", 0, 0.3694, 0], ["Au", "4h", 0, 0.185, 0.5], ["Sn", "4i", 0.2006, 0, 0.7237], ["Sn", "8j", 0.2155, 0.1855, 0.2183]], "relaxed_in": "r²SCAN", "starting_structure": "a calculated one from the Alexandria database"}, "ground_state": {"method": "r²SCAN", "program": "dft", "energy_above_hull_meV_per_atom": 76, "magnetic_order": "none"}, "notes_on_the_results": {"notes": ["At Au2, a coarser mesh of k-points changes the gradient by 6%.", "By Löwdin's projections in the DFT code, Au1's d orbitals hold 9.59 electrons, and dxy + dx²−y² − (dxz + dyz)/2 − dz² is −0.05, with z along the axis of Vzz; Au2's d orbitals hold 9.62 electrons, and dxy + dx²−y² − (dxz + dyz)/2 − dz² is −0.03, with z along the axis of Vzz; Au3's d orbitals hold 9.62 electrons, and dxy + dx²−y² − (dxz + dyz)/2 − dz² is +0.04, with z along the axis of Vzz. These counts move charge from anions to cations, so they compare only between sites with like neighbours, and to about 0.03 electron. A positive imbalance makes Vzz more positive, but uneven p orbitals, which aren't counted, often outweigh it.", "The gradient at Au1, Au2 and Au3 is less sure than the known error says. Those of linear gold(I) were 11 to 38% too small, and those of square-planar gold(III) up to 1.9 mm/s off, most of all where the measured one is near zero.", "At Sn1 and Sn2, a coarser mesh of k-points may change the gradient by up to a quarter, or by 0.04 × 10²¹ V/m² where it is small.", "Where the asymmetry is near 1, Vzz's sign and axis say little."]}, "run_times": {"this_property": ["r²SCAN single point with electric field gradients (11 atoms, 800 k-points): 49 s on 16 vCPUs (Intel Xeon).", "r²SCAN single point with electric field gradients on a coarser k-mesh as a check (11 atoms, 360 k-points): 1.9 min on 4 vCPUs (Intel Xeon).", "r²SCAN single point (11 atoms, 360 k-points): 57 s on 16 vCPUs (AMD EPYC).", "Together these used 36 vCPU-minutes."]}}